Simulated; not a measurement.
{"series": "A molecule breaks one of a surface atom's bonds (the proton's relay: none; the surface: α-cristobalite SiO₂(101) with 4.9 OCH₃ per nm²; the site: 1; the bond: to *O (a back bond); the atom's end groups: (OCH₃); the atom's bonds to the solid: 3)", "what_changes": "the etchant", "about": "These values are gathered from the members' own records, and the series may have further members that aren't given here. A pair of members is compared in the methods that have both. The methods disagree on it if two put it in opposite orders, each by more than any stated margin, and it's otherwise too close to tell if one is within that margin. Signs are counted likewise. A percentage is null where the mean size is within the margin. Agreement between methods doesn't show that they're right.", "quantities": [{"quantity": "the barrier from the lowest earlier minimum on the surface to the saddle, in eV", "methods_and_checks": ["Plane-wave PAW DFT on slabs in VASP 6.6.1, with no zero-point terms. A learned potential proposed the structures, r²SCAN+rVV10 converged them, and any other method is a single point on those. Where 17 saddles from the same search were set against experiments, mostly for small molecules on silicon and metals, r²SCAN+rVV10's energy from the gas was off by 0.38 eV on average (70% of their mean size), and too low in 16. Against seven measured activation energies of eliminations from silanes, halodisilanes and germanes in the gas, r²SCAN+rVV10 with zero-point terms was off by 0.18 eV on average (8%), and missed our mark on the changes between like reactions (0.28 eV off, or about 100% of their mean size). On those molecules ωB97M-V (7%) and CCSD(T) (5%) met our marks. The highest step of one atom's removal didn't predict the measured activation energies of eight whole etches of Si and SiO₂, and missed our mark. Three of those, all by halogens or their atoms, had a stage for which no path to a stable product was found, and the other five were off by 0.8 eV on average (about 80%). These checks, and any counts of repeated searches, are from calculations in our DFT code, another code. The quickest 26 of 28 steps that were searched afresh in both codes had the same sort of outcome, though in one a search found only a part of the path. Their r²SCAN+rVV10 barriers and other energies differed by a mean 0.018 eV (under 2%), and by at most 0.05 eV but for two reaction energies (0.13 and 0.28 eV), whose searches probably found different products. The other 2 weren't compared. RPBE has no dispersion term, so can put a state that dispersion binds, as it does a large adsorbed molecule, far too high. The methods' agreement is therefore also counted without it. A value “on a cluster” is a hybrid's on the slab, corrected to the named method on a cluster that is cut from it, and so isn't independent of that hybrid's."], "members": [{"member": "HCl", "r²SCAN+rVV10": 1.5, "CCSD(T) on a cluster": 1.7, "HSE06-D3(BJ)": 1.6, "rev-vdW-DF2": 1.48, "RPBE": 1.92, "ωB97M-V on a cluster": 1.58}, {"member": "HF", "r²SCAN+rVV10": 1.37, "CCSD(T) on a cluster": 1.53, "HSE06-D3(BJ)": 1.45, "rev-vdW-DF2": 1.29, "RPBE": 1.45, "ωB97M-V on a cluster": 1.42}, {"member": "H₂O", "r²SCAN+rVV10": 1.73, "CCSD(T) on a cluster": 1.95, "HSE06-D3(BJ)": 1.8, "rev-vdW-DF2": 1.59, "RPBE": 1.72, "ωB97M-V on a cluster": 1.83}], "agreement": {"margin": 0.03, "all methods but CCSD(T) on a cluster and RPBE and ωB97M-V on a cluster": {"on_each_member's_sign": {"agree": 3, "disagree": 0}, "on_each_pair's_order": {"agree": 3, "disagree": 0}}, "all methods": {"on_each_member's_sign": {"agree": 3, "disagree": 0}, "on_each_pair's_order": {"agree": 2, "disagree": 1}}, "HSE06-D3(BJ) against r²SCAN+rVV10": {"on_each_member's_sign": {"agree": 3, "disagree": 0}, "on_each_pair's_order": {"agree": 3, "disagree": 0}, "mean_difference": 0.0833, "mean_absolute_difference_as_percent_of_the_mean_size": 5.4, "mean_absolute_difference_in_changes_between_members_as_percent_of_their_mean_size": 8.3}, "rev-vdW-DF2 against r²SCAN+rVV10": {"on_each_member's_sign": {"agree": 3, "disagree": 0}, "on_each_pair's_order": {"agree": 3, "disagree": 0}, "mean_difference": -0.08, "mean_absolute_difference_as_percent_of_the_mean_size": 5.2, "mean_absolute_difference_in_changes_between_members_as_percent_of_their_mean_size": 33.3}, "CCSD(T) on a cluster against r²SCAN+rVV10": {"on_each_member's_sign": {"agree": 3, "disagree": 0}, "on_each_pair's_order": {"agree": 3, "disagree": 0}, "mean_difference": 0.193, "mean_absolute_difference_as_percent_of_the_mean_size": 12.6, "mean_absolute_difference_in_changes_between_members_as_percent_of_their_mean_size": 16.7}, "RPBE against r²SCAN+rVV10": {"on_each_member's_sign": {"agree": 3, "disagree": 0}, "on_each_pair's_order": {"agree": 2, "disagree": 1}, "mean_difference": 0.163, "mean_absolute_difference_as_percent_of_the_mean_size": 11.1, "mean_absolute_difference_in_changes_between_members_as_percent_of_their_mean_size": 119.4}, "ωB97M-V on a cluster against r²SCAN+rVV10": {"on_each_member's_sign": {"agree": 3, "disagree": 0}, "on_each_pair's_order": {"agree": 3, "disagree": 0}, "mean_difference": 0.0767, "mean_absolute_difference_as_percent_of_the_mean_size": 5.0, "mean_absolute_difference_in_changes_between_members_as_percent_of_their_mean_size": 13.9}}}, {"quantity": "the largest rise on the whole way from the reactants to the products, any desorption included, in eV", "methods_and_checks": ["Plane-wave PAW DFT on slabs in VASP 6.6.1, with no zero-point terms. A learned potential proposed the structures, r²SCAN+rVV10 converged them, and any other method is a single point on those. Where 17 saddles from the same search were set against experiments, mostly for small molecules on silicon and metals, r²SCAN+rVV10's energy from the gas was off by 0.38 eV on average (70% of their mean size), and too low in 16. Against seven measured activation energies of eliminations from silanes, halodisilanes and germanes in the gas, r²SCAN+rVV10 with zero-point terms was off by 0.18 eV on average (8%), and missed our mark on the changes between like reactions (0.28 eV off, or about 100% of their mean size). On those molecules ωB97M-V (7%) and CCSD(T) (5%) met our marks. The highest step of one atom's removal didn't predict the measured activation energies of eight whole etches of Si and SiO₂, and missed our mark. Three of those, all by halogens or their atoms, had a stage for which no path to a stable product was found, and the other five were off by 0.8 eV on average (about 80%). These checks, and any counts of repeated searches, are from calculations in our DFT code, another code. The quickest 26 of 28 steps that were searched afresh in both codes had the same sort of outcome, though in one a search found only a part of the path. Their r²SCAN+rVV10 barriers and other energies differed by a mean 0.018 eV (under 2%), and by at most 0.05 eV but for two reaction energies (0.13 and 0.28 eV), whose searches probably found different products. The other 2 weren't compared. RPBE has no dispersion term, so can put a state that dispersion binds, as it does a large adsorbed molecule, far too high. The methods' agreement is therefore also counted without it. A value “on a cluster” is a hybrid's on the slab, corrected to the named method on a cluster that is cut from it, and so isn't independent of that hybrid's."], "members": [{"member": "HCl", "r²SCAN+rVV10": 1.5, "CCSD(T) on a cluster": 1.7, "HSE06-D3(BJ)": 1.6, "rev-vdW-DF2": 1.48, "RPBE": 2.02, "ωB97M-V on a cluster": 1.58}, {"member": "HF", "r²SCAN+rVV10": 1.37, "CCSD(T) on a cluster": 1.53, "HSE06-D3(BJ)": 1.45, "rev-vdW-DF2": 1.29, "RPBE": 1.45, "ωB97M-V on a cluster": 1.42}, {"member": "H₂O", "r²SCAN+rVV10": 1.73, "CCSD(T) on a cluster": 1.95, "HSE06-D3(BJ)": 1.8, "rev-vdW-DF2": 1.59, "RPBE": 1.72, "ωB97M-V on a cluster": 1.83}], "agreement": {"margin": 0.03, "all methods but CCSD(T) on a cluster and RPBE and ωB97M-V on a cluster": {"on_each_member's_sign": {"agree": 3, "disagree": 0}, "on_each_pair's_order": {"agree": 3, "disagree": 0}}, "all methods": {"on_each_member's_sign": {"agree": 3, "disagree": 0}, "on_each_pair's_order": {"agree": 2, "disagree": 1}}, "HSE06-D3(BJ) against r²SCAN+rVV10": {"on_each_member's_sign": {"agree": 3, "disagree": 0}, "on_each_pair's_order": {"agree": 3, "disagree": 0}, "mean_difference": 0.0833, "mean_absolute_difference_as_percent_of_the_mean_size": 5.4, "mean_absolute_difference_in_changes_between_members_as_percent_of_their_mean_size": 8.3}, "rev-vdW-DF2 against r²SCAN+rVV10": {"on_each_member's_sign": {"agree": 3, "disagree": 0}, "on_each_pair's_order": {"agree": 3, "disagree": 0}, "mean_difference": -0.08, "mean_absolute_difference_as_percent_of_the_mean_size": 5.2, "mean_absolute_difference_in_changes_between_members_as_percent_of_their_mean_size": 33.3}, "CCSD(T) on a cluster against r²SCAN+rVV10": {"on_each_member's_sign": {"agree": 3, "disagree": 0}, "on_each_pair's_order": {"agree": 3, "disagree": 0}, "mean_difference": 0.193, "mean_absolute_difference_as_percent_of_the_mean_size": 12.6, "mean_absolute_difference_in_changes_between_members_as_percent_of_their_mean_size": 16.7}, "RPBE against r²SCAN+rVV10": {"on_each_member's_sign": {"agree": 3, "disagree": 0}, "on_each_pair's_order": {"agree": 2, "disagree": 1}, "mean_difference": 0.197, "mean_absolute_difference_as_percent_of_the_mean_size": 13.3, "mean_absolute_difference_in_changes_between_members_as_percent_of_their_mean_size": 147.2}, "ωB97M-V on a cluster against r²SCAN+rVV10": {"on_each_member's_sign": {"agree": 3, "disagree": 0}, "on_each_pair's_order": {"agree": 3, "disagree": 0}, "mean_difference": 0.0767, "mean_absolute_difference_as_percent_of_the_mean_size": 5.0, "mean_absolute_difference_in_changes_between_members_as_percent_of_their_mean_size": 13.9}}}, {"quantity": "the saddle's energy from the gas, in eV", "methods_and_checks": ["Plane-wave PAW DFT on slabs in VASP 6.6.1, with no zero-point terms. A learned potential proposed the structures, r²SCAN+rVV10 converged them, and any other method is a single point on those. Where 17 saddles from the same search were set against experiments, mostly for small molecules on silicon and metals, r²SCAN+rVV10's energy from the gas was off by 0.38 eV on average (70% of their mean size), and too low in 16. Against seven measured activation energies of eliminations from silanes, halodisilanes and germanes in the gas, r²SCAN+rVV10 with zero-point terms was off by 0.18 eV on average (8%), and missed our mark on the changes between like reactions (0.28 eV off, or about 100% of their mean size). On those molecules ωB97M-V (7%) and CCSD(T) (5%) met our marks. The highest step of one atom's removal didn't predict the measured activation energies of eight whole etches of Si and SiO₂, and missed our mark. Three of those, all by halogens or their atoms, had a stage for which no path to a stable product was found, and the other five were off by 0.8 eV on average (about 80%). These checks, and any counts of repeated searches, are from calculations in our DFT code, another code. The quickest 26 of 28 steps that were searched afresh in both codes had the same sort of outcome, though in one a search found only a part of the path. Their r²SCAN+rVV10 barriers and other energies differed by a mean 0.018 eV (under 2%), and by at most 0.05 eV but for two reaction energies (0.13 and 0.28 eV), whose searches probably found different products. The other 2 weren't compared. RPBE has no dispersion term, so can put a state that dispersion binds, as it does a large adsorbed molecule, far too high. The methods' agreement is therefore also counted without it. A value “on a cluster” is a hybrid's on the slab, corrected to the named method on a cluster that is cut from it, and so isn't independent of that hybrid's."], "members": [{"member": "HCl", "r²SCAN+rVV10": 1.11, "CCSD(T) on a cluster": 1.39, "HSE06-D3(BJ)": 1.22, "rev-vdW-DF2": 1.12, "RPBE": 1.92, "ωB97M-V on a cluster": 1.26}, {"member": "HF", "r²SCAN+rVV10": 0.81, "CCSD(T) on a cluster": 1.13, "HSE06-D3(BJ)": 1.01, "rev-vdW-DF2": 0.82, "RPBE": 1.3, "ωB97M-V on a cluster": 1.0}, {"member": "H₂O", "r²SCAN+rVV10": 1.24, "CCSD(T) on a cluster": 1.58, "HSE06-D3(BJ)": 1.41, "rev-vdW-DF2": 1.2, "RPBE": 1.75, "ωB97M-V on a cluster": 1.45}], "agreement": {"margin": 0.03, "all methods but CCSD(T) on a cluster and RPBE and ωB97M-V on a cluster": {"on_each_member's_sign": {"agree": 3, "disagree": 0}, "on_each_pair's_order": {"agree": 3, "disagree": 0}}, "all methods": {"on_each_member's_sign": {"agree": 3, "disagree": 0}, "on_each_pair's_order": {"agree": 2, "disagree": 1}}, "HSE06-D3(BJ) against r²SCAN+rVV10": {"on_each_member's_sign": {"agree": 3, "disagree": 0}, "on_each_pair's_order": {"agree": 3, "disagree": 0}, "mean_difference": 0.16, "mean_absolute_difference_as_percent_of_the_mean_size": 15.2, "mean_absolute_difference_in_changes_between_members_as_percent_of_their_mean_size": 20.9}, "rev-vdW-DF2 against r²SCAN+rVV10": {"on_each_member's_sign": {"agree": 3, "disagree": 0}, "on_each_pair's_order": {"agree": 3, "disagree": 0}, "mean_difference": -0.00667, "mean_absolute_difference_as_percent_of_the_mean_size": 1.9, "mean_absolute_difference_in_changes_between_members_as_percent_of_their_mean_size": 11.6}, "CCSD(T) on a cluster against r²SCAN+rVV10": {"on_each_member's_sign": {"agree": 3, "disagree": 0}, "on_each_pair's_order": {"agree": 3, "disagree": 0}, "mean_difference": 0.313, "mean_absolute_difference_as_percent_of_the_mean_size": 29.7, "mean_absolute_difference_in_changes_between_members_as_percent_of_their_mean_size": 14.0}, "RPBE against r²SCAN+rVV10": {"on_each_member's_sign": {"agree": 3, "disagree": 0}, "on_each_pair's_order": {"agree": 2, "disagree": 1}, "mean_difference": 0.603, "mean_absolute_difference_as_percent_of_the_mean_size": 57.3, "mean_absolute_difference_in_changes_between_members_as_percent_of_their_mean_size": 74.4}, "ωB97M-V on a cluster against r²SCAN+rVV10": {"on_each_member's_sign": {"agree": 3, "disagree": 0}, "on_each_pair's_order": {"agree": 3, "disagree": 0}, "mean_difference": 0.183, "mean_absolute_difference_as_percent_of_the_mean_size": 17.4, "mean_absolute_difference_in_changes_between_members_as_percent_of_their_mean_size": 14.0}}}, {"quantity": "the adsorption energy, in eV", "methods_and_checks": ["Plane-wave PAW DFT on slabs in VASP 6.6.1, with no zero-point terms. A learned potential proposed the structures, r²SCAN+rVV10 converged them, and any other method is a single point on those. Where 17 saddles from the same search were set against experiments, mostly for small molecules on silicon and metals, r²SCAN+rVV10's energy from the gas was off by 0.38 eV on average (70% of their mean size), and too low in 16. Against seven measured activation energies of eliminations from silanes, halodisilanes and germanes in the gas, r²SCAN+rVV10 with zero-point terms was off by 0.18 eV on average (8%), and missed our mark on the changes between like reactions (0.28 eV off, or about 100% of their mean size). On those molecules ωB97M-V (7%) and CCSD(T) (5%) met our marks. The highest step of one atom's removal didn't predict the measured activation energies of eight whole etches of Si and SiO₂, and missed our mark. Three of those, all by halogens or their atoms, had a stage for which no path to a stable product was found, and the other five were off by 0.8 eV on average (about 80%). These checks, and any counts of repeated searches, are from calculations in our DFT code, another code. The quickest 26 of 28 steps that were searched afresh in both codes had the same sort of outcome, though in one a search found only a part of the path. Their r²SCAN+rVV10 barriers and other energies differed by a mean 0.018 eV (under 2%), and by at most 0.05 eV but for two reaction energies (0.13 and 0.28 eV), whose searches probably found different products. The other 2 weren't compared. RPBE has no dispersion term, so can put a state that dispersion binds, as it does a large adsorbed molecule, far too high. The methods' agreement is therefore also counted without it. A value “on a cluster” is a hybrid's on the slab, corrected to the named method on a cluster that is cut from it, and so isn't independent of that hybrid's."], "members": [{"member": "HCl", "r²SCAN+rVV10": -0.39, "CCSD(T) on a cluster": -0.31, "HSE06-D3(BJ)": -0.38, "rev-vdW-DF2": -0.36, "RPBE": 0.0, "ωB97M-V on a cluster": -0.33}, {"member": "HF", "r²SCAN+rVV10": -0.56, "CCSD(T) on a cluster": -0.4, "HSE06-D3(BJ)": -0.45, "rev-vdW-DF2": -0.47, "RPBE": -0.15, "ωB97M-V on a cluster": -0.42}, {"member": "H₂O", "r²SCAN+rVV10": -0.49, "CCSD(T) on a cluster": -0.37, "HSE06-D3(BJ)": -0.39, "rev-vdW-DF2": -0.39, "RPBE": 0.03, "ωB97M-V on a cluster": -0.38}], "agreement": {"margin": 0.03, "all methods but CCSD(T) on a cluster and RPBE and ωB97M-V on a cluster": {"on_each_member's_sign": {"agree": 3, "disagree": 0}, "on_each_pair's_order": {"agree": 2, "disagree": 0, "too_close_to_tell": 1}}, "all methods": {"on_each_member's_sign": {"agree": 1, "disagree": 0, "too_close_to_tell": 2}, "on_each_pair's_order": {"agree": 1, "disagree": 0, "too_close_to_tell": 2}}, "HSE06-D3(BJ) against r²SCAN+rVV10": {"on_each_member's_sign": {"agree": 3, "disagree": 0}, "on_each_pair's_order": {"agree": 2, "disagree": 0, "too_close_to_tell": 1}, "mean_difference": 0.0733, "mean_absolute_difference_as_percent_of_the_mean_size": 15.3, "mean_absolute_difference_in_changes_between_members_as_percent_of_their_mean_size": 58.8}, "rev-vdW-DF2 against r²SCAN+rVV10": {"on_each_member's_sign": {"agree": 3, "disagree": 0}, "on_each_pair's_order": {"agree": 2, "disagree": 0, "too_close_to_tell": 1}, "mean_difference": 0.0733, "mean_absolute_difference_as_percent_of_the_mean_size": 15.3, "mean_absolute_difference_in_changes_between_members_as_percent_of_their_mean_size": 41.2}, "CCSD(T) on a cluster against r²SCAN+rVV10": {"on_each_member's_sign": {"agree": 3, "disagree": 0}, "on_each_pair's_order": {"agree": 2, "disagree": 0, "too_close_to_tell": 1}, "mean_difference": 0.12, "mean_absolute_difference_as_percent_of_the_mean_size": 25.0, "mean_absolute_difference_in_changes_between_members_as_percent_of_their_mean_size": 47.1}, "RPBE against r²SCAN+rVV10": {"on_each_member's_sign": {"agree": 1, "disagree": 0, "too_close_to_tell": 2}, "on_each_pair's_order": {"agree": 2, "disagree": 0, "too_close_to_tell": 1}, "mean_difference": 0.44, "mean_absolute_difference_as_percent_of_the_mean_size": 91.7, "mean_absolute_difference_in_changes_between_members_as_percent_of_their_mean_size": 76.5}, "ωB97M-V on a cluster against r²SCAN+rVV10": {"on_each_member's_sign": {"agree": 3, "disagree": 0}, "on_each_pair's_order": {"agree": 3, "disagree": 0}, "mean_difference": 0.103, "mean_absolute_difference_as_percent_of_the_mean_size": 21.5, "mean_absolute_difference_in_changes_between_members_as_percent_of_their_mean_size": 47.1}}}, {"quantity": "the reaction energy, in eV"}]}